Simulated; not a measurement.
{"formula": "CdAl2Te4", "space_group": "I-4", "property": "point defect", "of": {"defect": "Te on Cd's site"}, "method": {"name": "DD-RSH-CAM supercell at one k-point, with the atoms held where r²SCAN+rVV10 left them after a search in PBEsol, and corrected for its size", "program": "VASP 6.6.1, with our DFT code for the band gap and the permittivities, and pydefect 0.10.1 for the correction"}, "notes": ["Charges from +4 to −2 were calculated, in a supercell of 56 atoms whose images lie 12.4 Å apart. There, at one mean-value k-point, away from Γ, VASP relaxed 28 defect structures with PBEsol, and then, with r²SCAN+rVV10, the best at each charge that the defect held. A relaxation stops, often at its first step in the second functional, once it is predicted to gain under 4 meV more in the first or 8 meV in the second, and that gain is counted. One that runs out of steps may have up to 50 meV left. The size correction (after Kumagai and Oba) uses a static permittivity of 9.5 to 9.6 by axis.", "Only the nearest neighbours are listed, so longer bonds may be left out.", "The remaining notes are on the crystal's structure and ground state.", "The gap in r²SCAN+rVV10 is typically 20 to 30% too narrow, by our tests.", "With spin–orbit coupling a gap in r²SCAN+rVV10 is usually too narrow, so it needn't be nearer the real one than the gap without."], "structure": {"cell": {"a": 6.193, "c": 11.782}, "sites": [["Cd", "2a", 0, 0, 0], ["Al", "2b", 0, 0, 0.5], ["Al", "2c", 0, 0.5, 0.25], ["Te", "8g", 0.2261, 0.2455, 0.6378]], "relaxed_in": "r²SCAN+rVV10", "starting_structure": "a calculated one from the Materials Project"}, "values": {"host_band_gap_eV": 2.89, "stable_charges": [2, 1, 0, -2], "further_charges_may_be_stable": true, "transition_levels": [{"charges": "+2/+1", "above_valence_band_eV": 0.3, "below_conduction_band_eV": 2.59}, {"charges": "+1/0", "above_valence_band_eV": 0.75, "below_conduction_band_eV": 2.15}, {"charges": "0/-2", "above_valence_band_eV": 1.77, "below_conduction_band_eV": 1.12}]}, "ground_state": {"method": "r²SCAN+rVV10", "program": "our DFT code", "energy_above_hull_meV_per_atom": 0, "magnetic_order": "none"}, "notes_on_the_results": {"notes": ["VASP then ran DD-RSH-CAM on five of the defect's structures and on the perfect cell, with the atoms held. Those are the states that were stable in r²SCAN or might become so, and the hybrid hasn't tested any other charge. The valence-band top is the perfect cell's highest level, moved by r²SCAN's step from its k-point to the true top, and the gap of 2.9 eV is DD-RSH-CAM's by our DFT code. These values leave out spin–orbit coupling, which narrows the ground state's gap by 0.26 eV. DD-RSH-CAM's share of exact exchange falls from 100% at short range to 14% at long range, which is the inverse of the crystal's electronic permittivity, and is half way between at 0.4 Å.", "As the Fermi level rises through the gap, the defect's charge goes from +2 to +1, then 0, then −2. (+2/+1) lies 0.30 eV above the valence-band top and 2.59 eV below the conduction-band bottom. (+1/0) lies 0.75 eV above the valence-band top and 2.15 eV below the conduction-band bottom. (0/−2) lies 1.77 eV above the valence-band top and 1.12 eV below the conduction-band bottom. It takes more than one electron at once, but there the charge −1 lies 0.02 eV higher, so near that a negative U isn't shown.", "Counting from the valence-band top, the study from r²SCAN+rVV10's energies, in HSE06's gap of 2.6 eV, has (+2/+1) at 0.24 eV; (+1/0) at 0.72 eV; (0/−2) at 1.60 eV. That puts (+2/+1) 2.34 eV, (+1/0) 1.85 eV and (0/−2) 0.97 eV below HSE06's conduction-band bottom.", "At a charge of +2, it has 4 Te at 2.95 to 3.02 Å, where Cd had 4 Te at 2.83 Å. At a charge of +1, with one unpaired electron and 85% of the atoms' spin on two Te, it has 4 Te at 2.90 to 3.46 Å, where Cd had 4 Te at 2.83 Å, and lies 0.7 Å off the site. At a charge of 0, it has 3 Te at 2.86 to 2.95 Å, where Cd had 4 Te at 2.83 Å (of which 1 Te is now 3.73 Å away), and lies 0.9 Å off the site. At a charge of −2, it has 2 Al at 2.74 to 2.89 Å and 2 Te at 2.85 to 3.05 Å, where Cd had 4 Te at 2.83 Å (of which 2 Te are now 3.77 to 3.81 Å away), and lies 1.5 Å off the site, and one Te atom has moved 1.0 Å away from the defect's site, and two Te have formed a bond of 3.30 Å."], "on_the_method": {"known_error": "This sort of defect wasn't checked systematically, but donors' levels deeper than 0.1 eV were 0.4 eV from measured ones on average, and anion vacancies' 0.2 eV."}}, "run_times": {"this_property": ["Our DFT code, r²SCAN DFPT permittivity and Born charges with their ground state (7 atoms, 75 k-points, 7×7×7 k-mesh for the density and further k-points of its own for the field's response): 80 s on 4 vCPUs (AMD EPYC 9R45).", "Our DFT code, RPA@r²SCAN dielectric matrix at one q-point with its ground state (7 atoms, 4 k-points, 942 empty bands, 150 eV screening cutoff): 25 s on 16 vCPUs (AMD EPYC).", "Our DFT code, DD-RSH-CAM single point (7 atoms, 4×4×4 k-mesh): 57 s on 16 vCPUs (AMD EPYC).", "Our DFT code, DD-RSH-CAM's screened stand-in single point with band energies (7 atoms, 4×4×4 k-mesh, bands at 2 k-points): 57 s on 16 vCPUs (Intel Xeon).", "Our DFT code, r²SCAN single point, 2 runs (7 atoms): 9 s (4×4×4 k-mesh) and 17 s (200 k-points) on 4 vCPUs (AMD EPYC).", "Our DFT code, r²SCAN single point with band energies, 2 runs (7 atoms, 4×4×4 k-mesh): 11 s (bands at 26 k-points) and 18 s (bands at 62 k-points) on 4 vCPUs (AMD EPYC).", "Our DFT code, HSE06 single point with band energies (7 atoms, 4×4×4 k-mesh, bands at 2 k-points): 56 s on 16 vCPUs (AMD EPYC).", "Our DFT code, r²SCAN single point with band energies (7 atoms, 75 k-points, bands at 4 k-points): 9 s on 4 vCPUs (Intel Xeon 6975P-C).", "Our DFT code, r²SCAN DFPT Γ-point phonons, permittivity and Born charges with their ground state (7 atoms, 75 k-points, 7×7×7 k-mesh for the density and further k-points of its own for the field's response): 2.2 min on 4 vCPUs (AMD EPYC 9R45).", "pydefect, finite-size charge corrections, 30 runs: 2 to 4 s each on 4 vCPUs, summing to 73 s.", "Its runs, timed or not, include those on the perfect crystal, and the semilocal search for the defect's structures."]}}